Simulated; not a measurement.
{"formula": "Sc3Zn2Al", "space_group": "P4/mmm", "property": "plasma frequency and Fermi velocity", "method": {"name": "r²SCAN", "program": "The DFT code and BoltzTraP2 26.3.1", "known_error": "In our tests on 28 metals, its plasma frequencies missed the measured ones by 13% in the median and were mostly too high, most of all in the magnets Fe and FeSn, at 1.7 and 2.6 times the measured."}, "notes": ["BoltzTraP2 interpolated the bands from 429 irreducible k-points. The sums over the Fermi surface are at 300 K, without spin–orbit coupling. The plasma frequency is Drude's, unscreened. All electrons are taken to have one mean free path λ, which isn't calculated. Correlations that make electrons heavier are left out."], "structure": {"cell": {"a": 3.338, "c": 10.087}, "sites": [["Sc", "1a", 0, 0, 0], ["Sc", "2g", 0, 0, 0.3266], ["Zn", "2h", 0.5, 0.5, 0.1637], ["Al", "1d", 0.5, 0.5, 0.5]], "relaxed_in": "r²SCAN", "starting_structure": "a calculated one from the Alexandria database"}, "values": {"plasma_frequency_eV": 3.6, "rms_fermi_velocity_1e5_m_per_s": 3.53, "resistivity_times_mean_free_path_1e-16_ohm_m2": 15.7, "lowest_plasma_frequency_eV": 3.45, "highest_plasma_frequency_eV": 3.67, "resistivity_times_mean_free_path_along_best_axis_1e-16_ohm_m2": 14.5, "resistivity_times_mean_free_path_along_worst_axis_1e-16_ohm_m2": 18.7}, "ground_state": {"method": "r²SCAN", "program": "dft", "energy_above_hull_meV_per_atom": 0, "magnetic_order": "none"}, "notes_on_the_results": {"notes": ["The plasma frequency is 3.67 eV in the ab plane and 3.45 along c, with a root mean square of 3.60. On their own k-mesh, these sums have 0.75 states per eV and atom at the Fermi level.", "The resistivity times λ is 14.5 × 10⁻¹⁶ Ω m² in the ab plane and 18.7 along c, with a harmonic mean of 15.7."]}, "run_times": {"this_property": ["r²SCAN single point with band energies, 2 runs (6 atoms, 392 k-points): 10 s (bands at 72 k-points) and 15 s (bands at 180 k-points) on 4 vCPUs (AMD EPYC).", "r²SCAN single point with band energies, 3 runs (6 atoms, 392 k-points): from 9 s (bands at 429 k-points) to 10 s (bands at 320 k-points) on 16 vCPUs (AMD EPYC), summing to 28 s.", "BoltzTraP2, band interpolation and Boltzmann transport, 3 runs (6 atoms): from 5 s (5 bands, 72 irreducible k-points) to 5 s (5 bands, 429 irreducible k-points) on 4 vCPUs (Intel Xeon), summing to 15 s.", "Together these used 10 vCPU-minutes."]}}